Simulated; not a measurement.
{"material": "amorphous Fe₇₈P₁₇W₅", "nominal_atomic_percent": {"Fe": 78.0, "P": 17.0, "W": 5.0}, "how_its_cells_were_made": "The learned potential PET-OMat-S 1.0 cooled 4 melts of about 100 atoms (starting temperature 1500 to 1700 K) at 17 to 19 K/ps, with its pressure corrected to DFT's, to 45% of their starting temperature, and then to 300 K in a few ps. VASP, in r²SCAN at one k-point, with collinear spin from a ferromagnetic start, then relaxed each glass's atoms and volume at 0 K. So fast a quench leaves more disorder than a real glass has, and the composition may really crystallise or unmix.", "cell": "Number 1 of 2. One cell's values scatter about the glass's.", "atoms_in_the_cell": {"Fe": 76, "P": 16, "W": 5}, "structure": {"method": "A learned potential's quench, relaxed in r²SCAN by VASP.", "cubic_cell_side_angstrom": 10.527, "positions_angstrom": {"Fe": [[9.18, 4.55, 5.72], [2.58, 10.35, 2.7], [0.69, 4.0, 7.47], [0.02, 4.27, 10.01], [8.89, 1.08, 1.8], [4.6, 9.72, 1.59], [6.57, 9.05, 10.41], [1.06, 4.31, 4.63], [8.15, 4.95, 0.24], [2.95, 4.96, 2.87], [8.17, 2.65, 9.96], [7.63, 6.26, 4.92], [3.87, 0.91, 7.44], [0.37, 8.56, 9.96], [9.49, 0.77, 5.76], [2.97, 2.49, 3.59], [9.03, 7.21, 6.89], [0.92, 3.85, 2.17], [7.41, 2.99, 2.17], [5.65, 10.21, 5.97], [2.5, 0.63, 0.0], [6.42, 0.82, 8.75], [3.14, 7.53, 2.5], [8.53, 7.65, 3.04], [9.8, 9.56, 7.79], [10.16, 7.14, 4.67], [7.39, 1.06, 4.6], [3.38, 8.78, 6.48], [0.64, 8.34, 2.23], [4.1, 1.78, 1.44], [4.96, 2.3, 5.41], [2.37, 6.66, 4.77], [0.85, 6.18, 2.9], [9.28, 2.57, 4.0], [4.5, 2.36, 9.54], [2.39, 2.54, 6.05], [2.68, 3.45, 0.43], [8.08, 9.11, 5.48], [3.8, 3.86, 7.68], [3.74, 4.4, 5.13], [1.06, 8.03, 6.94], [8.83, 9.16, 1.09], [4.97, 3.61, 2.92], [1.35, 0.3, 6.66], [8.75, 4.58, 8.13], [5.12, 0.83, 3.42], [4.37, 8.83, 4.1], [0.18, 2.01, 0.16], [4.88, 6.57, 8.1], [5.13, 6.11, 3.92], [9.56, 10.0, 3.5], [0.24, 6.36, 8.73], [1.88, 2.27, 8.69], [10.09, 6.53, 0.84], [2.45, 9.85, 8.58], [0.94, 1.21, 4.14], [0.41, 10.44, 1.23], [7.69, 2.66, 6.68], [6.05, 7.7, 6.27], [3.29, 0.4, 5.05], [6.28, 6.45, 10.1], [7.26, 8.91, 8.0], [4.32, 7.68, 0.13], [4.07, 5.2, 9.79], [7.0, 9.89, 2.81], [6.82, 5.49, 2.27], [4.86, 9.06, 8.37], [1.77, 8.98, 4.49], [5.99, 4.9, 6.42], [5.85, 7.72, 2.03], [1.91, 6.14, 0.64], [6.37, 4.26, 8.73], [8.66, 7.58, 9.41], [8.75, 0.13, 9.76], [2.49, 5.8, 7.11], [9.77, 2.1, 8.13]], "P": [[4.24, 6.51, 5.96], [5.61, 2.52, 7.51], [9.41, 3.39, 1.36], [7.17, 6.4, 7.95], [2.35, 8.84, 0.69], [6.56, 8.11, 4.16], [2.02, 4.79, 9.13], [7.87, 7.12, 0.98], [10.35, 9.28, 5.56], [1.73, 1.76, 1.82], [7.9, 0.35, 7.14], [4.63, 0.1, 9.97], [0.07, 2.57, 5.91], [0.4, 5.92, 6.36], [0.52, 0.37, 9.2], [4.57, 5.78, 1.48]], "W": [[2.61, 7.46, 8.95], [6.53, 0.99, 0.87], [9.12, 5.02, 3.15], [5.75, 3.78, 0.57], [6.92, 3.77, 4.42]]}}, "density": {"method": "The volume that VASP's r²SCAN gave after the learned potential's quench.", "known_error": "Against 31 measured amorphous metals it was 3% high on average, and its root-mean-square error in a change was 9%.", "g_per_cm3": 8.06}}